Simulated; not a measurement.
{"reaction": "TaCl4(NEt2) → TaHCl4 + EtN=CHMe", "what": "β-Hydride elimination from NEt2 in tetrachloro(diethylamido)tantalum, in the gas", "ligands": {"NEt2": "diethylamido"}, "about": "Each species is calculated as one uncharged molecule in vacuum, in its lowest form found, whatever its form in a real solid, liquid or vapour. Molecules are chosen to fill series, and some have never been made.", "series": ["β-Hydride elimination from X in TaCl4X, in the gas", "β-Hydride elimination from NEt2 in Ta(NEt2)Z4, in the gas"], "method": {"program": "The DFT code, in Gaussian basis sets, with all electrons and scalar relativity (X2C).", "structures": "Shapes, conformers and spins were searched with the learned potential OrbMol-v2. The lowest few of each spin were then relaxed in PBE0-D3(BJ), which also gave the harmonic vibrations. That used x2c-TZVPPall on C and H, and the energies' basis on other atoms.", "energies": "Single points on those structures, each with a search for lower electronic states, in x2c-TZVPPall (quadruple zeta from K on) with added diffuse functions, and with no counterpoise correction. Open shells are unrestricted, and so is a singlet where that lowers it. Each species has the spin that is lowest in ωB97M-V, which is the main method. ωB97M(2) is a double hybrid.", "CCSD(T)": "On restricted Hartree–Fock orbitals, in x2c-TZVPPall, plus MP2's change on going to x2c-QZVPPall with added diffuse functions. Hf to Hg instead have cc-pwCVTZ-PP and cc-pwCVQZ-PP, with core potentials. The valence is correlated, with any shells just under it, and the rest is frozen. It isn't extrapolated to a complete basis.", "thermal_terms": "An ideal gas at 1 bar, of rigid rotors with PBE0-D3(BJ)'s unscaled harmonic vibrations. The entropy of modes under about 100 cm⁻¹ is damped by Grimme's formula. Only one conformer counts, so entropies and free energies of floppy molecules are rough. All the methods share these terms, and the spin–orbit shift.", "charges_and_bond_orders": "Intrinsic charges and spin populations come from the DFT code's own form of intrinsic atomic orbitals, and bond orders are Wiberg–Mayer indices in similar orbitals.", "spin_orbit_coupling": "Its shift is that of self-consistent two-component PBE0, in a triple-zeta basis with spin–orbit core potentials on heavy atoms. A light degenerate radical has its first-order lowering instead, and a free F, Cl or Br atom has its hydride's shift plus that lowering (an atom's from the DFT code's built-in PBE atom)."}, "check_against_measurements": "This kind of step is unchecked, as the check had no such case. On 16 measured enthalpies of reductive elimination (of H2, CH4, SiH4 or a halogen, mostly from groups 13 and 14), ωB97M-V is off by a mean of 11 kJ/mol (3.7%), and passes the marks that were set beforehand.", "check_of_the_search": "Of 139 random reactions that were searched again, with 2.5 times the effort and other random starts, 0 of 263 species and 2 of 32 saddles came out over 4 kJ/mol lower. The largest fall in a barrier was 41 kJ/mol (13%). The reaction enthalpies moved by a mean of 0.1 kJ/mol (0.04%). That leaves out 1 whose repeat hadn't ended.", "products_less_reactants": {"enthalpy_at_298_K_kJ_per_mol": {"ωB97M-V": 191.8, "PBE0-D3(BJ)": 200.0, "r²SCAN-D4": 193.6, "ωB97M(2)": 203.2, "CCSD(T)": 201.0}, "agreement": "The 5 values agree on its sign. They span 11 kJ/mol, or 6% of ωB97M-V's.", "its_parts_kJ_per_mol": {"ωB97M-V electronic energy": 210.3, "spin–orbit shift": -0.3, "PBE0-D3(BJ) zero-point energy": -18.1, "heating to 298 K": -0.1}, "PBE0-D3(BJ)_entropy_at_298_K_J_per_mol_K": 191, "ωB97M-V_Gibbs_energy_at_1_bar_kJ_per_mol": {"298 K": 135, "500 K": 94, "700 K": 53}, "D3(BJ)_dispersion's_part_of_PBE0's_value_kJ_per_mol": 27.2}, "barrier": {"path": "One step, in the reactant's spin, in which a hydrogen moves from the ligand's β carbon to the centre, through a four-membered ring. No other mechanism was searched, and one may be faster.", "search": "It's the lowest found in 24 tries with the learned potential OrbMol-v2, refined in PBE0-D3(BJ). Only the potential's own saddle, which lies close by, was followed downhill to both sides.", "check_against_measurements": "This reaction counts as unchecked, as the check had too few cases like it. A check on 9 measured activation energies (of β-hydride elimination from alkyls of B, Al and Ga, and of the decay of SiH4, Si2H6 and GeH4) missed its marks, as only 5 gave a saddle in PBE0. With ωB97M-V added for such saddles, 9 of the same cases give one, and ωB97M-V is off by a mean of 10 kJ/mol (6.3%), and most on Si2H6, whose saddle lies under its products. Its changes between like molecules are 83% off, and too few are clear for a verdict.", "notes": ["In enthalpy the saddle lies below the separate products, so parting those takes more than this barrier."], "from_the_separate_reactants_to_the_saddle_without_tunnelling": {"enthalpy_at_298_K_kJ_per_mol": {"ωB97M-V": 171.8, "PBE0-D3(BJ)": 180.5, "r²SCAN-D4": 174.1, "ωB97M(2)": 176.2, "CCSD(T)": 177.9}, "agreement": "The 5 values agree on its sign. They span 9 kJ/mol, or 5% of ωB97M-V's.", "its_parts_kJ_per_mol": {"ωB97M-V electronic energy": 187.3, "spin–orbit shift": 0.4, "PBE0-D3(BJ) zero-point energy": -14.4, "heating to 298 K": -1.5}, "PBE0-D3(BJ)_entropy_at_298_K_J_per_mol_K": -6, "ωB97M-V_Gibbs_energy_at_1_bar_kJ_per_mol": {"298 K": 173, "500 K": 174, "700 K": 174}, "D3(BJ)_dispersion's_part_of_PBE0's_value_kJ_per_mol": -0.5}, "saddle_in_PBE0-D3(BJ)": {"imaginary_wavenumber_cm⁻¹": 331, "breaking": [{"bond": "C–H", "length_Å": 1.954, "order": 0.14}, {"bond": "Ta–N", "length_Å": 2.269, "order": 0.44}], "forming": [{"bond": "Ta–H", "length_Å": 1.796, "order": 0.61}], "moving_hydrogen's_intrinsic_charge_e": -0.2, "centre's_intrinsic_charge_e": 1.27, "atoms_Å": "Ta 0.000 0.000 0.000; Cl 2.285 0.123 0.394; Cl -0.230 -2.308 0.199; Cl -0.353 2.232 -0.493; Cl -0.963 0.285 2.048; C -1.280 0.625 -3.251; C -0.500 -0.499 -2.681; N 0.677 -0.397 -2.129; C 1.575 -1.540 -2.334; C 2.460 -1.274 -3.535; H -1.086 0.590 -4.330; H -2.350 0.482 -3.108; H -0.966 1.590 -2.870; H -0.827 -1.497 -3.006; H -1.468 -0.263 -1.000; H 0.985 -2.454 -2.479; H 2.187 -1.682 -1.448; H 3.154 -2.104 -3.677; H 1.869 -1.162 -4.447; H 3.038 -0.361 -3.390"}}, "rates": {"method": "Transition-state theory for this one path, with no tunnelling or recrossing. It's capped where the step or its reverse would outrun the collisions of hard spheres 5 Å across. It's the forward rate alone, in the high-pressure limit, so a small molecule at a reactor's pressure can be far slower, and a surface far faster. The rates aren't checked against measurements, and an error of 10 kJ/mol changes one 8-fold at 300 °C. The methods share their entropies, whose error can be tenfold too, and isn't in the spread.", "200 °C": {"log10_of_the_rate_per_s": {"ωB97M-V": -6.2, "PBE0-D3(BJ)": -7.1, "r²SCAN-D4": -6.4, "ωB97M(2)": -6.7, "CCSD(T)": -6.9}, "spread_across_methods_in_powers_of_ten": 1.0, "in_ωB97M-V": {"set_by": "the saddle", "ΔH_kJ_per_mol": 171, "log10_of_the_prefactor_of_exp(−ΔH/RT)_per_s": 12.7}}, "300 °C": {"log10_of_the_rate_per_s": {"ωB97M-V": -2.8, "PBE0-D3(BJ)": -3.6, "r²SCAN-D4": -3.0, "ωB97M(2)": -3.2, "CCSD(T)": -3.3}, "spread_across_methods_in_powers_of_ten": 0.8, "in_ωB97M-V": {"set_by": "the saddle", "ΔH_kJ_per_mol": 171, "log10_of_the_prefactor_of_exp(−ΔH/RT)_per_s": 12.8}}, "400 °C": {"log10_of_the_rate_per_s": {"ωB97M-V": -0.3, "PBE0-D3(BJ)": -1.0, "r²SCAN-D4": -0.5, "ωB97M(2)": -0.7, "CCSD(T)": -0.8}, "spread_across_methods_in_powers_of_ten": 0.7, "in_ωB97M-V": {"set_by": "the saddle", "ΔH_kJ_per_mol": 171, "log10_of_the_prefactor_of_exp(−ΔH/RT)_per_s": 12.9}}}, "species": [{"species": "TaCl4(NEt2)", "name": "tetrachloro(diethylamido)tantalum", "formula": "C4H10Cl4NTa", "spin": "singlet", "starts_relaxed": {"by the learned potential": 36, "by DFT, until clearly higher": 4}, "in_PBE0-D3(BJ)": {"bonds_to_the_centre": [{"ligand": "Cl", "count": 2, "distances_Å": {"Ta–Cl": 2.338}, "bond_order": 0.87, "relaxed_force_constant_N_per_m": 192, "ligand's_intrinsic_charge_e": -0.36}, {"ligand": "Cl", "count": 2, "distances_Å": {"Ta–Cl": 2.31}, "bond_order": 0.95, "relaxed_force_constant_N_per_m": 201, "ligand's_intrinsic_charge_e": -0.32}, {"ligand": "NEt2", "count": 1, "distances_Å": {"Ta–N": 1.896}, "bond_order": 1.26, "relaxed_force_constant_N_per_m": 452, "ligand's_intrinsic_charge_e": -0.01}], "angles_degrees": {"Cl–Ta–Cl": [87, 88, 141, 166], "Cl–Ta–N": [97, 109]}, "centre's_charge_e": {"intrinsic": 1.37, "Bader": 2.62}, "dipole_moment_D": 4.98, "highest_filled_level_eV": -7.91, "orbital_gap_eV": 5.02, "zero_point_energy_kJ_per_mol": 380.0, "entropy_at_298_K_J_per_mol_K": 521, "strongest_harmonic_infrared_bands_[cm⁻¹,km/mol]": [[354, 154], [383, 143], [934, 57], [1031, 67], [3143, 55]], "atoms_Å": "Ta 0.000 0.000 0.000; Cl -0.223 -1.907 1.335; Cl 0.218 1.511 -1.771; Cl -2.173 -0.341 -0.706; Cl 2.160 -0.693 -0.434; C -0.033 3.752 1.260; C -0.831 2.468 1.362; N 0.015 1.274 1.404; C 0.875 1.108 2.579; C 0.089 0.888 3.856; H 0.582 3.923 2.145; H -0.715 4.598 1.163; H 0.614 3.731 0.382; H -1.497 2.380 0.502; H -1.472 2.469 2.248; H 1.525 1.984 2.658; H 1.530 0.254 2.399; H -0.566 0.022 3.758; H 0.779 0.704 4.680; H -0.516 1.757 4.118"}}, {"species": "TaHCl4", "name": "tetrachlorohydridotantalum", "formula": "HCl4Ta", "spin": "singlet", "starts_relaxed": {"by the learned potential": 16, "by DFT, until clearly higher": 3}, "in_PBE0-D3(BJ)": {"bonds_to_the_centre": [{"ligand": "H", "count": 1, "distances_Å": {"Ta–H": 1.722}, "bond_order": 0.84, "relaxed_force_constant_N_per_m": 228, "ligand's_intrinsic_charge_e": -0.16}, {"ligand": "Cl", "count": 2, "distances_Å": {"Ta–Cl": 2.29}, "bond_order": 1.01, "relaxed_force_constant_N_per_m": 252, "ligand's_intrinsic_charge_e": -0.28}, {"ligand": "Cl", "count": 2, "distances_Å": {"Ta–Cl": 2.26}, "bond_order": 1.07, "relaxed_force_constant_N_per_m": 268, "ligand's_intrinsic_charge_e": -0.25}], "angles_degrees": {"Cl–Ta–Cl": [96, 122, 157], "Cl–Ta–H": [78, 119]}, "centre's_charge_e": {"intrinsic": 1.21, "Bader": 2.47}, "dipole_moment_D": 0.45, "highest_filled_level_eV": -8.66, "orbital_gap_eV": 5.42, "zero_point_energy_kJ_per_mol": 33.9, "entropy_at_298_K_J_per_mol_K": 381, "strongest_harmonic_infrared_bands_[cm⁻¹,km/mol]": [[368, 20], [383, 256], [409, 11], [906, 17], [1986, 88]], "atoms_Å": "Ta 0.000 0.000 0.000; H 0.245 1.136 -1.271; Cl 2.252 -0.191 -0.365; Cl -2.119 0.804 -0.321; Cl -0.493 -2.144 -0.519; Cl 0.180 0.693 2.144"}}, {"species": "EtN=CHMe", "name": "N-ethylethanimine", "formula": "C4H9N", "smiles": "CC=NCC", "spin": "singlet"}], "run_times": ["search over shapes, conformers and spins, with the learned potential OrbMol-v2, 3 runs (6 to 20 atoms): 20 to 228 s each on 4 vCPUs (AMD EPYC).", "PBE0-D3(BJ) relaxations and vibrations, in the DFT code (20 atoms): 522 s on 16 vCPUs (AMD EPYC).", "single points in four functionals, with PBE0's charges and bond orders, in the DFT code, 2 runs (20 atoms): 137 to 167 s each on 16 vCPUs (AMD EPYC).", "PBE0-D3(BJ) relaxations and vibrations, in the DFT code, 2 runs (6 to 14 atoms): 23 to 422 s each on 4 vCPUs (AMD EPYC).", "single points in four functionals, with PBE0's charges and bond orders, in the DFT code, 2 runs (6 to 14 atoms): 47 to 115 s each on 4 vCPUs (AMD EPYC).", "PBE0 single points without and with spin–orbit coupling, in the DFT code, 2 runs (20 atoms): 48 to 50 s each on 8 vCPUs (AMD EPYC).", "CCSD(T) in a triple-zeta basis, and MP2 in a quadruple-zeta one, in the DFT code, 2 runs (20 atoms): 35 s each on one H200.", "PBE0 single points without and with spin–orbit coupling, in the DFT code, 2 runs (6 to 14 atoms): 5 to 10 s each on 4 vCPUs (AMD EPYC).", "CCSD(T) in a triple-zeta basis, and MP2 in a quadruple-zeta one, in the DFT code, 2 runs (6 to 14 atoms): 19 to 32 s each on 16 vCPUs (AMD EPYC).", "search for the saddle point, with the learned potential OrbMol-v2 (20 atoms): 284 s on 4 vCPUs (AMD EPYC).", "PBE0-D3(BJ) saddle search and vibrations, in the DFT code (20 atoms): 207 s on 16 vCPUs (AMD EPYC)."]}